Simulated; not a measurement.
{"formula": "La6As5Te", "space_group": "C2/m", "property": "electric field gradients and quadrupole couplings", "method": {"name": "r²SCAN+rVV10", "program": "dft", "known_error": "In our tests on 74 crystals, 83 quadrupole couplings of various elements lay typically 10% from the measured ones, and within 25% four times in five, though small ones can be far off."}, "notes": ["The gradients are for atoms at rest. Vzz is the tensor's principal value of largest size. A coupling is the size of eQVzz/h, for the isotope's tabulated quadrupole moment Q (Stone, IAEA, INDC(NDS)-0833, 2021). A site's number counts its element's sites in the structure's order.", "Spin–orbit coupling is left out, which can move the gradients at and beside Te. In our tests it moved some heavy elements' by next to nothing, and Bi's in Bi₂Se₃ by over half."], "caution": "Some of these results are doubtful; see the notes after them.", "values": {"sites": {"La1": {"Vzz_1e21_V_per_m2": 1.77, "asymmetry": 0.23, "isotope": "139La", "quadrupole_coupling_size_MHz": 8.82, "highest_NQR_line_MHz": 1.88}, "La2": {"Vzz_1e21_V_per_m2": 1.89, "asymmetry": 0.14, "isotope": "139La", "quadrupole_coupling_size_MHz": 9.4, "highest_NQR_line_MHz": 2.01}, "As1": {"Vzz_1e21_V_per_m2": -3.46, "asymmetry": 0.26, "Vzz_axis": "towards a neighbouring La", "isotope": "75As", "quadrupole_coupling_size_MHz": 26.1, "highest_NQR_line_MHz": 13.2}, "As2": {"Vzz_1e21_V_per_m2": 1.86, "asymmetry": 0.1, "Vzz_axis": "towards a neighbouring La", "isotope": "75As", "quadrupole_coupling_size_MHz": 14.0, "highest_NQR_line_MHz": 7.02}, "As3": {"Vzz_1e21_V_per_m2": -0.45, "asymmetry": 0.4, "Vzz_axis": "at 52° to its shortest bond (to La)", "isotope": "75As", "quadrupole_coupling_size_MHz": 3.39, "highest_NQR_line_MHz": 1.74}, "Te": {"Vzz_1e21_V_per_m2": null}}}, "structure": {"cell": {"a": 7.621, "b": 13.199, "c": 7.614, "beta": 109.51}, "sites": [["La", "4i", 0.2395, 0, 0.7574], ["La", "8j", 0.2409, 0.1733, 0.2432], ["As", "2a", 0, 0, 0], ["As", "4g", 0, 0.3368, 0], ["As", "4h", 0, 0.1672, 0.5], ["Te", "2d", 0, 0.5, 0.5]], "relaxed_in": "r²SCAN+rVV10", "starting_structure": "a calculated one from the Alexandria database"}, "ground_state": {"method": "r²SCAN+rVV10", "program": "dft", "energy_above_hull_meV_per_atom": 0, "magnetic_order": "none"}, "notes_on_the_results": {"notes": ["In 10²¹ V/m², Vzz comes out as −0.24 (asymmetry 0.73) at Te. That isn't given as a value, since it changes much with the k-points.", "At As3, a coarser mesh of k-points changes the gradient by 13%.", "By Löwdin's projections, As1's p orbital along the axis of Vzz holds 1.33 electrons, and the two across it 1.32 each on average; As2's p orbital along the axis of Vzz holds 1.32 electrons, and the two across it 1.33 each on average; As3's p orbital along the axis of Vzz holds 1.33 electrons, and the two across it 1.33 each on average. These counts move charge from anions to cations, so they compare only between sites with like neighbours, and to about 0.03 electron. In our tests an imbalance of under 0.2 electron followed the gradient poorly.", "At La1 and La2, a coarser mesh of k-points may change the gradient by up to a quarter, or by 0.04 × 10²¹ V/m² where it is small."]}, "run_times": {"this_property": ["r²SCAN+rVV10 single point with electric field gradients, 2 runs (12 atoms): 17 s (294 k-points) and 32 s (576 k-points) on 16 vCPUs (AMD EPYC).", "r²SCAN+rVV10 single point (12 atoms, 294 k-points): 44 s on 16 vCPUs (AMD EPYC).", "Together these used 25 vCPU-minutes."]}}